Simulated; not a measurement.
{"step": "Si–Si + H₂ → Si–H + H–Si", "site": "a vacancy of O", "place": "5.3 Å into the amorphous SiO₂ from interface 2, amorphous InGaZnO₄ over amorphous SiO₂", "stack": "amorphous SiO₂ on amorphous InGaZnO₄ (model 2)", "series": ["the reactions of one O vacancy (at O132, a vacancy of O) in a stack of amorphous SiO₂ on amorphous InGaZnO₄ (model 2), by the reagent", "the step Si–Si + H₂ → Si–H + H–Si, at the O vacancy of amorphous SiO₂ in a stack of amorphous SiO₂ on amorphous InGaZnO₄ (model 2), by its depth at interface 2, amorphous InGaZnO₄ over amorphous SiO₂"], "model": "The clean cell has 245 atoms and is 11.0 × 11.0 Å in the plane. It repeats 14 Å of amorphous InGaZnO₄ and 13 Å of amorphous SiO₂, with no vacuum. The periodic stack has 14 Å of amorphous InGaZnO₄ and 13 Å of amorphous SiO₂, with two abrupt interfaces and no hydrogen. Both glasses were melted and quenched together, with walls to keep their cations from mixing, on the learned potential NEP89, and then annealed on the learned potential PET-MAD, while a restraint kept the layers from polarising along the normal. This one was chosen from 8 that r²SCAN relaxed, by their energies, gaps, built-in fields and odd coordinations. r²SCAN aged it by keeping whichever of 280 local disturbances lowered it, and relaxed its atoms and its period at a fixed area. It is one model of many possible local structures.", "method": "Plane-wave PAW DFT in our DFT code, with waves that fade out about a cutoff of 510 eV and end at 561, the one k-point (¼, ¼, ¼) and 0.01 eV of Gaussian smearing. A model of springs sketched routes for this step, with its possible partners and the sides from which they meet. A learned potential followed those, and proposed 2 routes. The meta-GGA r²SCAN took a single point at each one's top, and relaxed the ends of the lowest 1, with all atoms free in a fixed lattice. It ran a climbing-image nudged elastic band of five inner images on 1 of them. The screened hybrid HSE06 then relaxed that route's ends and band again. The values in the double range-separated hybrid HISS are single points on HSE06's structures. The values in r²SCAN+rVV10 and the GGA RPBE are single points on r²SCAN's structures. The periodic images of each stage's fitted dipole are removed by this study's own model of layered dielectrics. Every functional's start, top and end were solved with a search for lower electronic states. This is one step at one site of one model, and another mechanism can be lower. The energies have no vibrations, tunnelling or temperature.", "known_errors": "Against 10 measured activation energies of H₂'s reaction with dangling bonds and of the H's loss, with zero-point terms, HSE06 was 0.35 eV off on average (16% of their size). That missed our marks, but beat predicting no change between like cases. The others' mean misses were: HISS 0.36 eV (17%), r²SCAN 0.39 eV (18%). At the Si and Ge of a channel, its barriers counted from H₂ in the gas were on average 0.33 eV too low (21%), and its energies to free an H atom 0.48 eV too high (18%). Some of the measured barriers count from H₂ dissolved in the oxide, which could move that first error by 0.1 eV (6%) either way. Those are all in Si, SiGe, SiC or SiO₂, and no other material's, passivant's or step's energy was checked. In 162 cases drawn at random, a wider search from another seed found a top over 0.1 eV lower in r²SCAN for 11, by up to 1.05 eV (65% of its barrier). In 124 cases, VASP's r²SCAN barrier on the same structures differed by 0.01 eV on average (0.9%). A site alone was relaxed once from the clean stack's structure, with no search for lower forms. ", "notes": ["In HSE06 and r²SCAN an atom over 5 Å away moves by over 0.4 Å between the ends, so the energies may include a change in the stack itself."], "conventions": "The reaction energy is the end's less the start's. Each is this route's own local minimum, with the reactants or the products side by side, and their lowest form can lie well under it. Atoms keep their numbers in the clean stack, but for added ones and the site's own H, which follow those, and z runs across the layers. Each near atom is given in one periodic image, so a bond may cross the cell's edge. An IAO charge is an atom's charge in our DFT code's intrinsic atomic orbitals.", "bonds_in_HSE06": {"broken": ["Si155–Si167", "H246–H247"], "formed": ["Si155–H247", "Si167–H246"]}, "barrier_eV": {"HSE06": 1.61, "HISS": 1.73, "r²SCAN": 1.54, "r²SCAN+rVV10": 1.54, "RPBE": 1.57}, "reverse_barrier_eV": {"HSE06": 3.49, "HISS": 3.78, "r²SCAN": 3.52, "r²SCAN+rVV10": 3.51, "RPBE": 3.19}, "reaction_energy_eV": {"HSE06": -1.88, "HISS": -2.05, "r²SCAN": -1.97, "r²SCAN+rVV10": -1.97, "RPBE": -1.62}, "eV over the neutral site alone and H₂ in the gas": {"start": {"HSE06": -0.02, "HISS": -0.02, "r²SCAN": -0.04, "r²SCAN+rVV10": -0.12, "RPBE": 0.08}, "top": {"HSE06": 1.59, "HISS": 1.71, "r²SCAN": 1.5, "r²SCAN+rVV10": 1.42, "RPBE": 1.65}, "end": {"HSE06": -1.9, "HISS": -2.08, "r²SCAN": -2.01, "r²SCAN+rVV10": -2.09, "RPBE": -1.54}}, "agreement_of_the_functionals": {"spread_of_the_barrier": "0.19 eV, or 12% of HSE06's barrier", "all_give_the_reaction_energy_one_sign": true}, "paths": {"HSE06": {"distance_along_it_angstrom": [0.0, 1.34, 2.32, 3.06, 4.51, 6.35, 8.03], "uncorrected_energy_eV": [0.0, 0.01, 0.03, 0.12, 1.61, -1.74, -1.88], "lengths_angstrom": {"Si155–Si167": [2.41, 2.41, 2.41, 2.42, 2.67, 3.34, 3.51], "Si155–H247": [3.55, 3.53, 3.43, 3.07, 2.12, 1.45, 1.45], "Si167–H246": [3.78, 3.38, 3.07, 2.68, 1.73, 1.46, 1.46], "H246–H247": [0.75, 0.75, 0.74, 0.75, 1.02, 2.14, 2.3]}}, "r²SCAN": {"distance_along_it_angstrom": [0.0, 0.72, 2.03, 3.02, 4.26, 5.48, 6.83], "uncorrected_energy_eV": [0.0, 0.01, 0.33, 1.54, -1.37, -1.91, -1.97], "lengths_angstrom": {"Si155–Si167": [2.42, 2.42, 2.47, 2.69, 3.18, 3.45, 3.55], "Si155–H247": [3.61, 3.47, 2.8, 2.15, 1.46, 1.45, 1.45], "Si167–H246": [3.35, 3.13, 2.41, 1.74, 1.46, 1.46, 1.46], "H246–H247": [0.74, 0.74, 0.75, 1.03, 1.93, 2.27, 2.35]}}}, "hydrogen's_vibrations_in_r²SCAN": {"moving_atoms_with_all_others_held": ["H246", "H247"], "harmonic_modes_per_cm": {"start": [63, 116, 194, 226, 254, 4391], "top": ["1229i", 596, 949, 1129, 1642, 1938], "end": [798, 844, 849, 1016, 2276, 2336], "H₂ in the gas": [4437]}, "zero_point_energy_to_add_eV": {"barrier": {"H": 0.063, "D": 0.044}, "top_over_H₂_in_the_gas": {"H": 0.11, "D": 0.08}, "reverse_barrier": {"H": -0.116, "D": -0.082}, "reaction_energy": {"H": 0.178, "D": 0.126}}}, "rates": {"about": "Estimates as (kT/h) exp(−barrier/kT), with any zero-point term above, and with no entropy or tunnelling. They are for atoms that already lie as at that end, so the supply of a reactant isn't in them. A barrier under 0.15 eV has none, nor has a path with no top between its ends, or an end that is held or that lies over a dip. The isotope ratio is from the harmonic partition functions of the modes above. An error of 0.1 eV is a factor of 18 at 125 °C, and of 6 at 400 °C.", "forward at 125 °C": {"log10_per_second": {"HSE06": -8.3, "HISS": -9.8, "r²SCAN": -7.4, "r²SCAN+rVV10": -7.4, "RPBE": -7.8}, "spread_in_decades": 2.4, "rate_over_that_with_D_for_every_moving_H": 1.7}, "forward at 400 °C": {"log10_per_second": {"HSE06": 0.6, "HISS": -0.3, "r²SCAN": 1.1, "r²SCAN+rVV10": 1.1, "RPBE": 0.9}, "spread_in_decades": 1.4, "rate_over_that_with_D_for_every_moving_H": 1.9}, "reverse at 125 °C": {"log10_per_second": {"HSE06": -29.8, "HISS": -33.5, "r²SCAN": -30.2, "r²SCAN+rVV10": -30.0, "RPBE": -26.0}, "spread_in_decades": 7.5, "rate_over_that_with_D_for_every_moving_H": 2.8}, "reverse at 400 °C": {"log10_per_second": {"HSE06": -12.1, "HISS": -14.3, "r²SCAN": -12.3, "r²SCAN+rVV10": -12.3, "RPBE": -9.9}, "spread_in_decades": 4.4, "rate_over_that_with_D_for_every_moving_H": 2.0}}, "electrons_in_HSE06": {"gap of amorphous InGaZnO₄, eV": 2.62, "start": {"iao_charges": {"H246": 0.01, "H247": -0.01, "Si167": 1.36, "Si155": 1.4}, "localised orbitals over the valence edge of amorphous InGaZnO₄": [{"eV": 0.28, "spin": "both", "filling": 1.0, "largest_shares": {"Si167": 0.25, "Si155": 0.23, "O229": 0.2, "O242": 0.06}}]}, "top": {"iao_charges": {"H246": -0.12, "H247": 0.07, "Si167": 1.51, "Si155": 1.31}, "localised orbitals over the valence edge of amorphous InGaZnO₄": [{"eV": 1.7, "spin": "both", "filling": 1.0, "largest_shares": {"H246": 0.24, "Si155": 0.22, "H247": 0.17, "O229": 0.1}}]}, "end": {"iao_charges": {"H246": -0.16, "H247": -0.18, "Si167": 1.55, "Si155": 1.57}}}, "ends_in_HSE06": {"start": [{"atom": "H246", "bonds_angstrom": {"H247": 0.745}}, {"atom": "H247", "bonds_angstrom": {"H246": 0.745}}, {"atom": "Si167", "bonds_angstrom": {"O213": 1.64, "O203": 1.679, "O229": 1.691, "Si155": 2.411}, "bond_angles_degrees": [72.3, 99.4, 103.5, 123.9, 124.1, 127.4]}, {"atom": "Si155", "bonds_angstrom": {"O138": 1.616, "O93": 1.647, "O242": 1.662, "Si167": 2.411}, "bond_angles_degrees": [93.9, 102.4, 106.0, 107.7, 109.5, 133.2]}], "end": [{"atom": "H246", "bonds_angstrom": {"Si167": 1.464}}, {"atom": "H247", "bonds_angstrom": {"Si155": 1.452}}, {"atom": "Si167", "bonds_angstrom": {"H246": 1.464, "O213": 1.625, "O229": 1.648, "O203": 1.655}, "bond_angles_degrees": [103.1, 107.7, 108.3, 112.3, 112.4, 113.1]}, {"atom": "Si155", "bonds_angstrom": {"H247": 1.452, "O138": 1.598, "O93": 1.642, "O242": 1.654}, "bond_angles_degrees": [100.8, 102.4, 109.9, 112.1, 113.4, 118.7]}]}, "near_atoms_in_HSE06_angstrom": {"start": {"H247": [-1.64, 0.58, -1.32], "H246": [-1.25, 0.93, -1.86], "Si167": [1.61, 0.08, 0.48], "Si155": [-0.16, 0.93, 1.88], "O213": [2.01, -1.49, 0.22], "O203": [2.17, 0.86, -0.9], "O229": [2.32, 1.06, 1.66], "O138": [-1.77, 0.76, 1.87], "O242": [0.23, 2.52, 1.6], "Si147": [1.84, 2.66, 1.59], "O93": [0.3, 0.72, 3.45], "O196": [1.21, -1.6, 3.07], "O200": [2.41, 3.21, 0.17], "Si172": [3.25, 2.07, -0.65], "O114": [-0.22, -3.52, 1.9], "Si152": [3.16, -2.37, -0.54], "Si175": [1.31, -0.37, 4.12], "O210": [1.19, -1.74, -3.8], "Si165": [-3.03, 1.51, 2.56], "O194": [-4.03, -1.91, -0.31], "Si162": [0.67, -3.13, 3.2], "O95": [2.83, -2.76, -2.08], "O243": [-1.07, -0.83, -4.5], "O91": [4.4, 1.48, 0.35], "O130": [4.45, -1.41, -0.53], "O97": [-4.66, 0.47, -0.97], "O117": [2.41, 3.62, 2.74], "O211": [-2.6, 3.02, 2.92], "O136": [-1.03, 3.16, -4.25]}, "top, those over 0.1 Å from the start": {"H247": [0.0, 0.0, 0.0], "H246": [0.3, -0.26, -0.94], "Si167": [1.6, 0.03, 0.16], "O203": [2.36, 0.82, -1.1], "O229": [2.16, 1.0, 1.4], "O138": [-1.84, 0.77, 2.02], "O242": [0.15, 2.51, 1.52], "Si147": [1.76, 2.62, 1.42], "O93": [0.36, 0.82, 3.45], "O196": [1.13, -1.56, 3.05], "O200": [2.31, 3.18, -0.01], "Si172": [3.3, 2.1, -0.73], "Si165": [-3.1, 1.54, 2.66], "O91": [4.38, 1.62, 0.39], "O117": [2.41, 3.51, 2.59], "O211": [-2.65, 3.05, 3.01]}, "end, those over 0.1 Å from the start": {"H247": [-0.31, -0.07, 1.15], "H246": [0.42, 0.07, -1.03], "Si167": [1.77, -0.06, -0.48], "Si155": [-0.42, 1.09, 2.01], "O213": [2.07, -1.64, -0.28], "O203": [2.83, 0.67, -1.52], "O229": [1.96, 0.8, 0.91], "O138": [-1.98, 1.08, 2.33], "O242": [0.09, 2.47, 1.27], "Si147": [1.7, 2.43, 1.03], "O93": [0.44, 1.11, 3.42], "O196": [0.68, -1.34, 3.02], "O200": [2.24, 3.0, -0.4], "Si172": [3.45, 2.08, -0.99], "O114": [-0.19, -3.64, 2.0], "Si152": [3.33, -2.55, -0.75], "Si175": [1.16, -0.19, 4.07], "O210": [1.25, -1.88, -3.78], "Si165": [-3.33, 1.72, 2.88], "O194": [-3.87, -1.92, -0.29], "Si162": [0.57, -2.93, 3.24], "O95": [3.17, -2.94, -2.32], "O243": [-0.96, -0.82, -4.47], "O91": [4.37, 1.76, 0.32], "O130": [4.6, -1.59, -0.51], "O97": [-4.66, 0.46, -0.74], "O117": [2.47, 3.2, 2.21], "O211": [-2.98, 3.24, 3.27]}}, "run_times": ["r²SCAN relaxation in our DFT code (245 atoms): 64 s on 16 vCPUs (AMD EPYC).", "r²SCAN single point with a search for lower states in our DFT code, 5 runs (244 to 246 atoms): 119 to 338 s each on 16 vCPUs (AMD EPYC, Intel Xeon).", "sketches of the reaction's routes from a model of springs: 5 s on 2 vCPUs (AMD EPYC).", "searches for saddles and their ends with a learned potential, and not DFT (246 atoms): 69 s on one shared H100.", "r²SCAN single point in our DFT code, 2 runs (246 atoms): 39 to 85 s each on 16 vCPUs (AMD EPYC, Intel Xeon).", "r²SCAN relaxation of a reaction's end in our DFT code, 3 runs (244 to 246 atoms): 174 to 203 s each on 16 vCPUs (Intel Xeon).", "r²SCAN elastic band in our DFT code (246 atoms): 1,591 s on 16 vCPUs (Intel Xeon).", "HSE06 relaxation in our DFT code (245 atoms): 499 s on 16 vCPUs (AMD EPYC).", "HSE06 single point with a search for lower states in our DFT code, 5 runs (244 to 246 atoms): 35 to 42 s each on one H200.", "HSE06 relaxation of a reaction's end in our DFT code, 3 runs (244 to 246 atoms): 16 to 35 s each on one H200.", "HSE06 elastic band in our DFT code (246 atoms): 180 s on one H200.", "HISS single point with a search for lower states in our DFT code, 5 runs (244 to 246 atoms): 54 to 69 s each on one H200.", "RPBE single point with a search for lower states in our DFT code, 5 runs (244 to 246 atoms): 85 to 220 s each on 16 vCPUs (AMD EPYC, Intel Xeon).", "r²SCAN+rVV10 single point with a search for lower states in our DFT code, 5 runs (244 to 246 atoms): 113 to 207 s each on 16 vCPUs (AMD EPYC, Intel Xeon).", "r²SCAN displacements of hydrogen in our DFT code, 3 runs (246 atoms): 267 to 844 s each on 16 vCPUs (AMD EPYC, Intel Xeon)."]}